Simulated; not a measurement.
{"material": "amorphous HfO₂", "defect": "interstitial Pt", "method": "These results are calculated by density functional theory, in the hybrid HSE06 unless a key names another functional. The film is modelled by 6 periodic cells, with no surface, which were chosen from 12 for a low energy and a wide gap. First the learned potential PET-MAD-S 1.6 quenched them from the melt at about 70 K/ps, with springs to keep hot anions from pairing. r²SCAN then aged each by keeping whichever of over 100 local disturbances lowered it, and r²SCAN+rVV10 relaxed it to zero stress. Plain r²SCAN then relaxed its atoms once more. Each site is a random hollow of a cell. The film only relaxes about the defect, and isn't melted or annealed with it, so an impurity that was there during growth may be bonded otherwise. The search can move the defect by a bond or more, and to another place at each charge. Our plane-wave PAW DFT code relaxed each charge at fixed volume and spin, first in r²SCAN (500 eV) from distorted starts and from the neighbouring charges' structures, and then in HSE06 (450 eV) from the best of those, at Γ. Spin–orbit coupling and zero-point motion are left out. Charged cells have Kumagai and Oba's correction, and vertical levels that of Gake et al., both in our own code, with the film's dielectric constants from perturbation theory in r²SCAN, at Γ in one to three of its cells.", "known_error": "In our tests, mostly on vacancies, H and main-group guests in oxides and nitrides, a site's thermodynamic level in HSE06 moved by 0.05 eV in VASP at the same structures (root mean square), by 0.2 in a cell four times as large, and by 0.2 with 60% more starts, which moved a mean of six sites by 0.1. Most hardly moved, and a few by 1 eV or more. Those starts moved HSE06's vertical levels by 0.4 eV, and formation energies in both HSE06 and r²SCAN by 0.2, apart from two sites in Si₃N₄. Where we compared them, HSE06's gaps of such cells lay from about 1.5 eV under measured ones (SiO₂ and AlN) to about 1 over (Nb₂O₅), so whether a level near an edge is in a real film's gap isn't settled.", "check_against_measurements": "In HSE06, eleven vertical levels in amorphous oxides were 0.9 eV from measured absorption, photoemission and detrapping energies (root mean square), which misses our bar of 0.6, though an absorption also has the attraction that these leave out. The error in a change was 1.2 eV, against 2.1 for predicting none. HSE06's thermodynamic levels in two silicate glasses failed against redox potentials in melts: under 80% of pairs were in order, and changes were worse than predicting none. A melt compensates each charge and these cells don't, and the errors follow the defect's charge, by about 1 eV for each unit.", "definitions": "A level is the Fermi level at which two relaxed charges are equal in energy, whatever barrier lies between them. A vertical level keeps the atoms of its first charge, and has no attraction between electron and hole. Each method's edges are its own highest filled and lowest empty levels of the same cell with nothing added. They can be tail states, and they and the film's own traps can lie on the miscoordinated atoms that a fast quench leaves. U is the level at which a charge gains an electron less that at which it loses one. It is given only at sites where every carrier is on or beside the defect, and the spin on the Pt changes in both steps with no bond between anions made or broken, so its mean needn't be the difference of the mean levels. A carrier counts as spread if under about half of it lies in a sphere of 15 atoms' volume. So small a cell can't hold a shallow, hydrogen-like state. A state with no unpaired electron is spin-restricted. Each method has its own state of each charge, which is the lowest that it found, except that one with a spread carrier has to be 0.7 eV lower to count, and one with a carrier trapped elsewhere 0.5 eV. Charges that weren't tried can be lower, as the film itself can trap further carriers. A bond is any contact within 0.45 Å of the covalent radii's sum that no third atom bridges at over 80°. Formation energies have the Fermi level at the method's own valence edge, and exchange atoms with fcc Pt. They leave out what the glass itself gained, where undoing the defect shows a gain. If the Pt held all the change, its formal valence would be the charge.", "charges_tried": ["+4", "+3", "+2", "+1", "0", "−1"], "sites": 6, "levels": [{"charges": "+4/+3", "above_valence_edge_in_hse06_ev": {"mean": 1.22, "standard_deviation": 0.54, "sites": 6}, "below_conduction_edge_in_hse06_ev": {"mean": 4.4, "standard_deviation": 0.57, "sites": 6}, "above_valence_edge_by_site_in_hse06_ev": [1.73, 0.92, 0.4, 1.16, 1.23, 1.87], "above_valence_edge_in_r2scan_ev": {"mean": 0.58, "standard_deviation": 0.45, "sites": 6}}, {"charges": "+3/+2", "above_valence_edge_in_hse06_ev": {"mean": 1.15, "standard_deviation": 0.13, "sites": 6}, "below_conduction_edge_in_hse06_ev": {"mean": 4.46, "standard_deviation": 0.16, "sites": 6}, "above_valence_edge_by_site_in_hse06_ev": [0.98, 1.02, 1.13, 1.26, 1.22, 1.3], "above_valence_edge_in_r2scan_ev": {"mean": 0.5, "standard_deviation": 0.14, "sites": 6}}, {"charges": "+2/+1", "above_valence_edge_in_hse06_ev": {"mean": 2.9, "standard_deviation": 0.31, "sites": 6}, "below_conduction_edge_in_hse06_ev": {"mean": 2.71, "standard_deviation": 0.4, "sites": 6}, "above_valence_edge_by_site_in_hse06_ev": [3.24, 3.04, 2.34, 3.02, 2.78, 2.99], "above_valence_edge_in_r2scan_ev": {"mean": 2.02, "standard_deviation": 0.3, "sites": 6}}, {"charges": "+1/0", "above_valence_edge_in_hse06_ev": {"mean": 2.28, "standard_deviation": 0.27, "sites": 6}, "below_conduction_edge_in_hse06_ev": {"mean": 3.34, "standard_deviation": 0.25, "sites": 6}, "above_valence_edge_by_site_in_hse06_ev": [2.23, 2.06, 2.54, 2.61, 2.3, 1.92], "above_valence_edge_in_r2scan_ev": {"mean": 1.47, "standard_deviation": 0.23, "sites": 6}}, {"charges": "0/−1", "above_valence_edge_in_hse06_ev": {"mean": 4.63, "standard_deviation": 0.23, "sites": 6}, "below_conduction_edge_in_hse06_ev": {"mean": 0.99, "standard_deviation": 0.21, "sites": 6}, "above_valence_edge_by_site_in_hse06_ev": [4.78, 4.71, 4.89, 4.25, 4.7, 4.47], "above_valence_edge_in_r2scan_ev": {"mean": 3.73, "standard_deviation": 0.23, "sites": 6}}, {"charges": "+4/+2", "above_valence_edge_in_hse06_ev": {"mean": 1.19, "standard_deviation": 0.29, "sites": 6}, "below_conduction_edge_in_hse06_ev": {"mean": 4.43, "standard_deviation": 0.32, "sites": 6}, "above_valence_edge_by_site_in_hse06_ev": [1.36, 0.97, 0.77, 1.21, 1.22, 1.59], "above_valence_edge_in_r2scan_ev": {"mean": 0.54, "standard_deviation": 0.24, "sites": 6}}, {"charges": "+2/0", "above_valence_edge_in_hse06_ev": {"mean": 2.59, "standard_deviation": 0.15, "sites": 6}, "below_conduction_edge_in_hse06_ev": {"mean": 3.03, "standard_deviation": 0.22, "sites": 6}, "above_valence_edge_by_site_in_hse06_ev": [2.74, 2.55, 2.44, 2.82, 2.54, 2.45], "above_valence_edge_in_r2scan_ev": {"mean": 1.75, "standard_deviation": 0.16, "sites": 6}}], "vertical_levels": [{"from_charge": "+4", "to_charge": "+3", "above_valence_edge_in_hse06_ev": {"mean": 3.06, "standard_deviation": 0.81, "sites": 6}, "below_conduction_edge_in_hse06_ev": {"mean": 2.56, "standard_deviation": 0.87, "sites": 6}, "above_valence_edge_by_site_in_hse06_ev": [3.74, 3.11, 1.53, 3.31, 2.97, 3.69]}, {"from_charge": "+3", "to_charge": "+4", "above_valence_edge_in_hse06_ev": {"mean": -0.37, "standard_deviation": 0.26, "sites": 6}, "below_conduction_edge_in_hse06_ev": {"mean": 5.99, "standard_deviation": 0.26, "sites": 6}, "above_valence_edge_by_site_in_hse06_ev": [-0.27, -0.56, -0.6, -0.63, -0.2, 0.02], "notes_on_hse06": ["At 5 of the 6 sites it lies within the valence band."]}, {"from_charge": "+3", "to_charge": "+2", "above_valence_edge_in_hse06_ev": {"mean": 2.68, "standard_deviation": 0.39, "sites": 6}, "below_conduction_edge_in_hse06_ev": {"mean": 2.94, "standard_deviation": 0.38, "sites": 6}, "above_valence_edge_by_site_in_hse06_ev": [2.67, 2.29, 2.19, 2.72, 3.2, 2.99]}, {"from_charge": "+2", "to_charge": "+3", "above_valence_edge_in_hse06_ev": {"mean": -0.09, "standard_deviation": 0.16, "sites": 6}, "below_conduction_edge_in_hse06_ev": {"mean": 5.71, "standard_deviation": 0.16, "sites": 6}, "above_valence_edge_by_site_in_hse06_ev": [-0.25, -0.11, 0.09, 0.0, 0.03, -0.32], "notes_on_hse06": ["At 4 of the 6 sites it lies within the valence band."]}, {"from_charge": "+2", "to_charge": "+1", "above_valence_edge_in_hse06_ev": {"mean": 4.77, "standard_deviation": 0.39, "sites": 6}, "below_conduction_edge_in_hse06_ev": {"mean": 0.85, "standard_deviation": 0.44, "sites": 6}, "above_valence_edge_by_site_in_hse06_ev": [4.92, 4.63, 4.04, 5.13, 4.98, 4.9]}, {"from_charge": "+1", "to_charge": "+2", "above_valence_edge_in_hse06_ev": {"mean": 0.84, "standard_deviation": 0.18, "sites": 6}, "below_conduction_edge_in_hse06_ev": {"mean": 4.78, "standard_deviation": 0.26, "sites": 6}, "above_valence_edge_by_site_in_hse06_ev": [0.78, 1.05, 0.87, 0.99, 0.76, 0.56]}, {"from_charge": "+1", "to_charge": "0", "above_valence_edge_in_hse06_ev": {"mean": 3.83, "standard_deviation": 0.28, "sites": 6}, "below_conduction_edge_in_hse06_ev": {"mean": 1.79, "standard_deviation": 0.29, "sites": 6}, "above_valence_edge_by_site_in_hse06_ev": [3.59, 3.83, 4.11, 4.15, 3.85, 3.45]}, {"from_charge": "0", "to_charge": "+1", "above_valence_edge_in_hse06_ev": {"mean": 0.94, "standard_deviation": 0.32, "sites": 6}, "below_conduction_edge_in_hse06_ev": {"mean": 4.68, "standard_deviation": 0.29, "sites": 6}, "above_valence_edge_by_site_in_hse06_ev": [0.58, 0.61, 1.06, 1.29, 1.29, 0.81]}, {"from_charge": "0", "to_charge": "−1", "above_valence_edge_in_hse06_ev": {"mean": 5.6, "sites": 1}, "below_conduction_edge_in_hse06_ev": {"mean": -0.17, "sites": 1}, "above_valence_edge_by_site_in_hse06_ev": [null, 5.6, null, null, null, null], "notes_on_hse06": ["At 5 of the 6 sites there is no value, as a carrier lay away from the defect, the orbital nearest the gap wasn't the defect's, the changed state wasn't found on it, or a calculation failed. The mean leaves such sites out.", "At 1 of the 6 sites it lies within the conduction band."]}, {"from_charge": "−1", "to_charge": "0", "above_valence_edge_in_hse06_ev": {"mean": 2.58, "standard_deviation": 0.56, "sites": 6}, "below_conduction_edge_in_hse06_ev": {"mean": 3.04, "standard_deviation": 0.45, "sites": 6}, "above_valence_edge_by_site_in_hse06_ev": [2.97, 1.69, 3.14, 2.16, 2.93, 2.6]}], "u_by_charge_in_hse06_ev": {"+3": {"mean": -0.07, "standard_deviation": 0.53, "sites": 6}, "+2": {"mean": 1.75, "standard_deviation": 0.37, "sites": 6}, "+1": {"mean": -0.63, "standard_deviation": 0.5, "sites": 6}, "0": {"mean": 2.35, "standard_deviation": 0.37, "sites": 6}}, "states_in_hse06": [{"charge": "+4", "sites_by_where_its_carriers_lie": {"on or beside the defect": 6}, "sites_where_it_is_the_lowest_of_the_charges_tried_somewhere_in_the_gap": 6, "sites_by_unpaired_electrons": {"0": 6}, "bonds_of_the_added_Pt": {"O": {"mean_number": 5.7, "mean_length_angstrom": 2.01}}, "formation_energy_in_r2scan_ev": {"mean": -1.88, "standard_deviation": 0.66, "sites": 6}}, {"charge": "+3", "sites_by_where_its_carriers_lie": {"on or beside the defect": 6}, "sites_where_it_is_the_lowest_of_the_charges_tried_somewhere_in_the_gap": 3, "sites_by_unpaired_electrons": {"1": 6}, "sites_by_element_with_most_spin": {"Pt": 6}, "spin_on_the_added_Pt_where_the_state_has_unpaired_electrons": {"mean": 0.56, "standard_deviation": 0.03, "sites": 6}, "bonds_of_the_added_Pt": {"O": {"mean_number": 5.2, "mean_length_angstrom": 2.07}}, "formation_energy_in_r2scan_ev": {"mean": -1.3, "standard_deviation": 0.62, "sites": 6}}, {"charge": "+2", "sites_by_where_its_carriers_lie": {"on or beside the defect": 6}, "sites_where_it_is_the_lowest_of_the_charges_tried_somewhere_in_the_gap": 6, "sites_by_unpaired_electrons": {"0": 6}, "bonds_of_the_added_Pt": {"O": {"mean_number": 4.0, "mean_length_angstrom": 2.03}, "Hf": {"mean_number": 0.2, "mean_length_angstrom": 3.01}}, "formation_energy_in_r2scan_ev": {"mean": -0.8, "standard_deviation": 0.53, "sites": 6}}, {"charge": "+1", "sites_by_where_its_carriers_lie": {"on or beside the defect": 6}, "sites_where_it_is_the_lowest_of_the_charges_tried_somewhere_in_the_gap": 1, "sites_by_unpaired_electrons": {"1": 6}, "sites_by_element_with_most_spin": {"Pt": 6}, "spin_on_the_added_Pt_where_the_state_has_unpaired_electrons": {"mean": 0.65, "standard_deviation": 0.06, "sites": 6}, "bonds_of_the_added_Pt": {"O": {"mean_number": 3.0, "mean_length_angstrom": 2.1}, "Hf": {"mean_number": 0.5, "mean_length_angstrom": 2.77}}, "formation_energy_in_r2scan_ev": {"mean": 1.23, "standard_deviation": 0.76, "sites": 6}}, {"charge": "0", "sites_by_where_its_carriers_lie": {"on or beside the defect": 6}, "sites_where_it_is_the_lowest_of_the_charges_tried_somewhere_in_the_gap": 6, "sites_by_unpaired_electrons": {"0": 6}, "bonds_of_the_added_Pt": {"O": {"mean_number": 2.0, "mean_length_angstrom": 2.03}, "Hf": {"mean_number": 0.8, "mean_length_angstrom": 2.71}}, "formation_energy_in_r2scan_ev": {"mean": 2.7, "standard_deviation": 0.64, "sites": 6}}, {"charge": "−1", "sites_by_where_its_carriers_lie": {"on or beside the defect": 6}, "sites_where_it_is_the_lowest_of_the_charges_tried_somewhere_in_the_gap": 6, "sites_by_unpaired_electrons": {"1": 6}, "sites_by_element_with_most_spin": {"Pt": 6}, "spin_on_the_added_Pt_where_the_state_has_unpaired_electrons": {"mean": 0.5, "standard_deviation": 0.08, "sites": 6}, "bonds_of_the_added_Pt": {"Hf": {"mean_number": 2.3, "mean_length_angstrom": 2.77}, "O": {"mean_number": 1.8, "mean_length_angstrom": 2.26}}, "formation_energy_in_r2scan_ev": {"mean": 6.43, "standard_deviation": 0.66, "sites": 6}}], "film": {"cells": 6, "atoms_in_a_cell": {"Hf": 36, "O": 72}, "atoms_of_all_its_cells_by_number_of_bonds_in_r2scan": {"Hf": {"5": 4, "6": 77, "7": 113, "8": 20, "9": 2}, "O": {"2": 9, "3": 265, "4": 152, "5": 6}}, "density_in_r2scan_rvv10_g_per_cm3": 9.64, "static_dielectric_constant_in_r2scan": 19.14, "electronic_dielectric_constant_in_r2scan": 4.52, "gap_in_hse06_ev": 5.62, "gap_in_r2scan_ev": 4.49, "cells_found_to_trap_one_hole_stably_with_nothing_added_in_hse06": "6 of 6", "level_of_that_hole_above_valence_edge_in_hse06_ev": {"mean": 1.0, "standard_deviation": 0.14, "sites": 6}, "cells_found_to_trap_one_electron_stably_with_nothing_added_in_hse06": "5 of 5", "level_of_that_electron_above_valence_edge_in_hse06_ev": {"mean": 5.04, "standard_deviation": 0.13, "sites": 5}}, "run_times": ["a batch of r²SCAN relaxations in our DFT code, 243 runs (108 to 109 atoms): 16 to 1,022 s each on 16 vCPUs (AMD EPYC, Intel Xeon).", "a batch of HSE06 relaxations in our DFT code, 64 runs (108 to 109 atoms): 51 to 572 s each on 16 vCPUs (AMD EPYC, Intel Xeon).", "a batch of HSE06 single points in our DFT code, 6 runs (109 atoms): 692 to 1,186 s each on 16 vCPUs (AMD EPYC, Intel Xeon)."]}